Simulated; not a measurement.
{"formula": "Ag2S", "space_group": "Cmcm", "property": "band gap", "method": {"name": "HSE06, without phonons or spin–orbit coupling, but for the values that name the coupling", "program": "dft", "known_error": "In our tests on 80 compounds of Cu or Ag, HSE06 missed the measured gap by 0.35 eV on average, and was usually too narrow."}, "notes": ["HSE06's band edges were sought on its k-mesh, at points where the ground state's bands lie at or near their edges, and where its own levels pointed to a narrower gap. So a place that symmetry doesn't fix is usually taken from those bands, and is only rough.", "Coordinates of k are in the reciprocal axes of the conventional cell."], "caution": "The crystal's structure or ground state is in some doubt; see the notes after the results.", "values": {"band_gap_eV": 2.09, "gap_type": "indirect", "valence_top_at": "zone-boundary point k = (0.5, 0.5, 0)", "conduction_bottom_at": "near k = (0, 0.09, 0)", "least_direct_gap_eV": 2.25, "least_direct_gap_at": "near k = (0, 0.07, 0)", "band_gap_with_spin_orbit_eV": 2.08}, "measured": ["Measured on Ag2S (P21/c): band gap 0.92 eV.", "Measured on Ag2S (monoclinic phase I (distorted anti-PbCl2 type), P21/c): band gap 0.9 eV (synchrotron IR transmission).", "Measured on Ag2S (P21/c): band gap 1.0 eV (300 K).", "Measured on Ag2S (P21/c): band gap 1.06 eV.", "Measured on Ag2S (monoclinic, P21/c): band gap 1.0 eV."], "structure": {"cell": {"a": 4.761, "b": 6.962, "c": 7.379}, "sites": [["Ag", "4a", 0, 0, 0], ["Ag", "4c", 0, 0.3869, 0.25], ["S", "4c", 0, 0.775, 0.25]], "relaxed_in": "r²SCAN", "starting_structure": "a calculated one from the Materials Project"}, "ground_state": {"method": "r²SCAN", "program": "dft", "energy_above_hull_meV_per_atom": 0, "band_gap_eV": 1.49, "magnetic_order": "none"}, "notes_on_the_results": {"notes": ["The gap with spin–orbit coupling is HSE06's, less the 0.01 eV that the coupling takes from the gap in r²SCAN on this structure.", "The remaining notes are on the crystal's structure and ground state.", "The crystal's relaxation began in space group P2_1/c with 12 atoms in the primitive cell, and ended within 0.03 Å of the higher symmetry of space group Cmcm.", "Only estimates put some other structures of this formula higher, so one may still be lower. They rest partly on a stored DFT result in the DFT code's r²SCAN+rVV10, shifted by a fit to the scale of the DFT code's r²SCAN, and partly on a structure that a learned potential relaxed, and DFT didn't."]}, "run_times": {"this_property": ["HSE06 single point with band energies (6 atoms, 144 k-points, bands at 6 k-points): 20 s on 16 vCPUs (AMD EPYC).", "r²SCAN+SOC single point with band energies (6 atoms, 96 k-points, with a search for the band edges over many further k-points): 9 s on 16 vCPUs (AMD EPYC).", "Together these used 7.7 vCPU-minutes.", "Of these, the runs added for a study of the band edges with spin–orbit coupling (methods run: r²SCAN+SOC) used 2.4 vCPU-minutes.", "A calculation may also rest on runs that weren't added for it."]}}